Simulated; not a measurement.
{"formula": "Ce4Y11S22", "space_group": "C2/m", "property": "a calculation that gave no result", "of": {"calculation": "the analysis of the shells"}, "method": {"name": "the analysis of the shells, for the crystal as relaxed in r²SCAN", "program": "dft"}, "notes": ["The remaining notes are on the crystal's structure and ground state.", "r²SCAN leaves the 4f electron of trivalent Ce at the Fermi level, which can make an insulator a metal. A partly filled 4f shell has several states in r²SCAN, and a calculation can end in one that is up to 0.1 eV per atom above the lowest.", "r²SCAN can give a metal moments that are too large, or that the real one lacks, and can choose the wrong order."], "caution": "The crystal's structure or ground state is in some doubt; see the notes after the results.", "structure": {"cell": {"a": 39.374, "b": 3.978, "c": 11.402, "beta": 91.72}, "sites": [["Ce", "4i", 0.1049, 0, 0.0101], ["Ce", "4i", 0.3676, 0, 0.3488], ["Y", "2a", 0, 0, 0], ["Y", "4i", 0.0703, 0, 0.3586], ["Y", "4i", 0.2023, 0, 0.9413], ["Y", "4i", 0.2645, 0, 0.3527], ["Y", "4i", 0.3418, 0, 0.6994], ["Y", "4i", 0.4616, 0, 0.2709], ["S", "4i", 0.0078, 0, 0.241], ["S", "4i", 0.0879, 0, 0.7526], ["S", "4i", 0.1355, 0, 0.452], ["S", "4i", 0.1684, 0, 0.1493], ["S", "4i", 0.1884, 0, 0.6905], ["S", "4i", 0.2552, 0, 0.1196], ["S", "4i", 0.2796, 0, 0.5916], ["S", "4i", 0.3507, 0, 0.0929], ["S", "4i", 0.4068, 0, 0.7897], ["S", "4i", 0.4425, 0, 0.4925], ["S", "4i", 0.4531, 0, 0.0311]], "relaxed_in": "r²SCAN", "starting_structure": "a calculated one from the Materials Project"}, "ground_state": {"method": "r²SCAN", "program": "dft", "energy_above_hull_meV_per_atom": 0, "magnetic_order": "antiferromagnetic", "kind_of_order_is_decided_in_this_method": false}, "notes_on_the_results": {"notes": ["The DFT code has no result, since this run didn't finish.", "The remaining notes are on the crystal's structure and ground state.", "The magnetic order is undecided, since the lowest states are too close to rank with confidence.", "The ground state's Fermi level lies about 0.8 eV above a gap of about 0.9 eV, with 5 electrons between them for every 37 atoms."]}, "run_times": {"this_calculation": ["r²SCAN single point with density of states, with its SCF unconverged, 2 runs (74 atoms, 45 k-points, 216-point k-mesh for the density of states, spin-polarised): 68 min to 2.1 h each on 32 vCPUs (AMD EPYC).", "r²SCAN single point with density of states, out of memory (74 atoms, 45 k-points, 216-point k-mesh for the density of states, spin-polarised): 5 s on 32 vCPUs (AMD EPYC).", "Together these used 103 vCPU-hours."]}}